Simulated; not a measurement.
{"formula": "ZrSe2IBr", "space_group": "P-1", "property": "orbital make-up of the electronic states", "method": {"name": "r²SCAN+rVV10, with Löwdin's projections of the states", "program": "our DFT code", "known_error": "In our tests on 61 crystals, our DFT code and VASP agreed within 0.05 eV on a centre and 1 point on a share nine times in ten, but another choice of orbitals often changes a share by 10 to 60% of itself, and typically moves a centre by 0.1 eV, or by 0.3 for an early metal's d and 0.7 for a metal's p."}, "notes": ["Our DFT code projects the states on free atoms' orbitals, made orthogonal by Löwdin's method, and our own script averages over energy, so counts and shares are approximate.", "A shell's centre is the mean energy of the middle 80% of its filled states, over all its element's atoms, and its marks are the means around their 10% and 90% points. Its count includes its share of the bonds, so a formally empty shell has one too.", "Energies are from the valence-band top, and states are counted down to −17 eV. A shell may have gaps between its marks, so its centre is a mean and needn't be a level. Weight in a distant band can pull a mark far out, and the centre too.", "The shares of the highest filled and the lowest empty state are means over any states that are degenerate with them. Those within 0.3 eV can differ, since a flatter band nearby can outweigh that state.", "The rest of the states lies in shells that aren't named, such as most elements' outer s, or in no orbital, as between the atoms. Most metals' empty p shells aren't projected on, so their neighbours' counts and shares take in part of that weight.", "These states are calculated without spin–orbit coupling, which would split Br 4p, I 5p and Se 4p.", "The remaining notes are on the crystal's structure and ground state.", "The gap in r²SCAN+rVV10 is typically 20 to 30% too narrow, by our tests."], "structure": {"cell": {"a": 7.052, "b": 7.134, "c": 7.4, "alpha": 67.51, "beta": 71.23, "gamma": 62.19}, "sites": [["Zr", "2i", 0.1294, 0.2234, 0.5001], ["Se", "2i", 0.0521, 0.5947, 0.1822], ["Se", "2i", 0.2567, 0.4632, 0.6152], ["I", "2i", 0.4209, 0.8333, 0.7615], ["Br", "2i", 0.1583, 0.9886, 0.27]], "relaxed_in": "r²SCAN+rVV10", "starting_structure": "a calculated one from the Open Quantum Materials Database"}, "values": {"filled_shells": {"Zr 4d": {"electrons_per_atom": 2.7, "centre_eV": null, "lower_mark_eV": null, "upper_mark_eV": -0.6}, "Se 4p": {"electrons_per_atom": 4.2, "centre_eV": -2.83, "lower_mark_eV": -5.3, "upper_mark_eV": -0.6}, "I 5p": {"electrons_per_atom": 5.3, "centre_eV": -2.02, "lower_mark_eV": -3.9, "upper_mark_eV": -0.8}, "Br 4p": {"electrons_per_atom": 5.3, "centre_eV": -2.9, "lower_mark_eV": -4.4, "upper_mark_eV": -1.3}}, "shares_within_0.3_eV_of_the_valence_band_top_percent": {"Se 4p": 62, "Zr 4d": 17, "I 5p": 14, "Br 4p": 6, "the rest": 1}, "shares_within_0.3_eV_of_the_conduction_band_bottom_percent": {"Zr 4d": 74, "Se 4p": 13, "Br 4p": 5, "I 5p": 5, "the rest": 4}, "shares_of_the_highest_filled_state_percent": {"Se 4p": 63, "Zr 4d": 14, "I 5p": 13, "Br 4p": 8, "the rest": 1}, "shares_of_the_lowest_empty_state_percent": {"Zr 4d": 79, "Se 4p": 10, "Br 4p": 4, "I 5p": 2, "the rest": 4}}, "ground_state": {"method": "r²SCAN+rVV10", "program": "our DFT code", "energy_above_hull_meV_per_atom": 0, "magnetic_order": "none"}, "notes_on_the_results": {"notes": ["Part of Zr 4d lies far down, among the s bands, which pull its lower mark down to −9.2 eV, and can pull its centre too, which comes out at −2.81 eV, so neither is given as a value."]}, "run_times": {"this_property": ["Our DFT code, r²SCAN+rVV10 single point with density of states (10 atoms, 4×4×4 k-mesh, 9×9×9 k-mesh for the density of states): 59 s on 16 vCPUs (Intel Xeon)."]}}